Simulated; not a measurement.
{"formula": "In3SnBr5", "space_group": "P2_12_12_1", "property": "band gap under pressure", "method": {"name": "r²SCAN+rVV10, from cells of slightly less and more volume with the shape and atoms relaxed, at 0 K", "program": "dft", "known_error": "In our tests of r²SCAN on nine mostly stiff crystals without moments, the gap's dE/d ln V was on average 1.0 eV from the measured one and its dE/dP 7 meV per GPa, though a soft crystal's error per GPa can be many times that."}, "notes": ["The slopes leave out spin–orbit coupling, which can change them.", "The remaining notes are on the crystal's structure and ground state.", "The gap of a halide in r²SCAN+rVV10 is typically 25 to 35% too narrow, by our tests."], "values": {"gap_slope_with_pressure_meV_per_GPa": -161, "gap_slope_with_log_volume_eV": 3.35, "least_direct_gap_slope_with_log_volume_eV": 3.45, "hydrostatic_bulk_modulus_GPa": 20.9}, "structure": {"cell": {"a": 8.304, "b": 8.991, "c": 15.176}, "sites": [["In", "4a", 0.0531, 0.1057, 0.2121], ["In", "4a", 0.0888, 0.1827, 0.5238], ["In", "4a", 0.2145, 0.6994, 0.4456], ["Sn", "4a", 0.0638, 0.5478, 0.7], ["Br", "4a", 0.0825, 0.8346, 0.6299], ["Br", "4a", 0.101, 0.005, 0.9801], ["Br", "4a", 0.1073, 0.4703, 0.1027], ["Br", "4a", 0.2315, 0.1774, 0.7311], ["Br", "4a", 0.2474, 0.3362, 0.3427]], "relaxed_in": "r²SCAN+rVV10", "starting_structure": "a calculated one from the Materials Cloud three-dimensional crystals database, as copied in the data set Massive Atomic Diversity"}, "ground_state": {"method": "r²SCAN+rVV10", "program": "dft", "energy_above_hull_meV_per_atom": 15, "band_gap_eV": 2.29, "band_gap_with_spin_orbit_eV": 2.21, "magnetic_order": "none"}, "notes_on_the_results": {"notes": ["With 2% less and more volume (steps of 0.02 in ln V), and the shape and atoms relaxed, the pressure changes by +0.44 and −0.39 GPa, which is a bulk modulus of 20.9 GPa. Each 1% of volume changes a by 0.25%, b by 0.44% and c by 0.31%.", "The r²SCAN+rVV10 gap changes by −69 meV when squeezed and by +65 meV when stretched, so dE/d ln V is 3.35 eV and dE/dP is −160.7 meV per GPa.", "The least direct gap changes by −71 meV when squeezed and by +67 meV when stretched, so its dE/d ln V is 3.45 eV and its dE/dP is −165.2 meV per GPa."]}, "run_times": {"this_property": ["r²SCAN+rVV10 relaxation in a fixed cell, 8 runs (36 atoms, 36 k-points): from 40 s (1 step) to 3.2 min (5 steps) on 16 vCPUs (Intel Xeon), summing to 13 min.", "r²SCAN+rVV10 single point with band energies, 3 runs (36 atoms, 8 k-points, bands at 34 k-points): 43 to 81 s each on 16 vCPUs (Intel Xeon), summing to 3.0 min.", "Together these used 4.3 vCPU-hours."]}}